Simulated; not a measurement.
{"formula": "Zr5Fe4Au", "space_group": "P4/mmm", "property": "magnetic ground state among collinear orders", "method": {"name": "r²SCAN", "program": "dft", "known_error": "On metals of V to Ni other than oxides and halides in our tests, it told rightly whether a magnet has a net moment or is an antiferromagnet in 82 of 96, made strong magnets' net moments 14% too large on average, and gave moments to 13 of 22 that have no magnetic order. Its competing phases and elements may have used any of our builds. Put on one zero, their energies agreed within 0.13 meV per atom in nine of ten, but about one magnetic run in fifty ended in another state."}, "notes": ["The moments are spins alone, and a site's is that within a sphere whose radius is about 0.4 of its atom's shortest bond.", "A label such as Zr1 counts that element's sites, in the structure's order.", "The values with spin–orbit coupling rest on a further run, with no atom moved and the spins started along c. All the others leave it out.", "r²SCAN puts the magnetic metals Cr, Fe and Co too low in energy beside many of their compounds, so one that has been made can seem unstable, most of all where that element is among its competing phases.", "Plain r²SCAN's moments in the antiferromagnetic metals that we tested were about right where the measured ones are large, but 1 to 2 μB too high where those are about 2 μB or less. Plain r²SCAN also gives moments, small or large, to many metals that have no magnetic order."], "caution": "Some of these results are doubtful; see the notes after them.", "values": {"magnetic_order": "antiferromagnetic", "kind_of_order_is_decided_in_this_method": true, "net_moment_μB_per_formula_unit": 0.0, "site_moments_μB": {"Zr1": [0.58, -0.58], "Zr2": [0.56, -0.56], "Zr3": [0.37, -0.37], "Fe1": [2.02, -2.02], "Fe2": [1.95, -1.95]}, "with_spin_orbit": {"sizes_of_spin_moments_μB": {"Zr": {"from": 0.37, "to": 0.58}, "Fe": 1.98}}, "without_it_on_the_same_k_points": {"sizes_of_spin_moments_μB": {"Zr": {"from": 0.38, "to": 0.58}, "Fe": 1.98}}, "list_of_orders": [{"order": "the ground state's order (spins opposed in none of the Fe1–Fe1 pairs at 3.21 Å, none of the Fe1–Fe2 pairs at 3.27 Å and all of the Fe2–Fe2 pairs at 6.81 Å)", "energy_meV_per_magnetic_atom": -12.7}, {"order": "spins opposed in all of the Fe1–Fe1 pairs at 3.21 Å, none of the Fe1–Fe2 pairs at 3.27 Å and all of the Fe2–Fe2 pairs at 6.81 Å", "energy_meV_per_magnetic_atom": -1.1}, {"order": "parallel spins on Fe1 and Fe2 with Zr1 and Zr2 opposed", "energy_meV_per_magnetic_atom": 0}]}, "structure": {"cell": {"a": 3.238, "c": 16.561}, "sites": [["Zr", "1a", 0, 0, 0], ["Zr", "2g", 0, 0, 0.1935], ["Zr", "2g", 0, 0, 0.3847], ["Fe", "2h", 0.5, 0.5, 0.0963], ["Fe", "2h", 0.5, 0.5, 0.2929], ["Au", "1d", 0.5, 0.5, 0.5]], "relaxed_in": "r²SCAN", "starting_structure": "a guess, made by putting other elements into a known structure and scaling its cell"}, "ground_state": {"method": "r²SCAN", "program": "dft", "energy_above_hull_meV_per_atom": 125}, "notes_on_the_results": {"notes": ["By their coarse meshes of k-points, the list's energies can be several meV off.", "Spins are parallel out to 6.48 Å, and opposed in all of the Fe2–Fe2 pairs at 6.86 Å and in none of the Fe1–Fe2 pairs at 7.21 Å.", "This is the lowest state found from 34 collinear starts. The list's distances and energies, per Fe, are from rougher runs with fewer k-points, on the structure relaxed from parallel spins. With the two compared states relaxed and with the full k-points, this state lies 10.6 meV per Fe below the state whose large Fe spins are parallel. The list leaves out further states, from +7.1 up."]}}